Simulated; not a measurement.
{"formula": "AgMnF5", "space_group": "C2/c", "property": "magnetic moments under pressure", "method": {"name": "r²SCAN+U (U = 1.7 eV on Mn), from cells of slightly less and more volume with the shape and atoms relaxed, at 0 K", "program": "dft", "known_error": "In our tests of r²SCAN on three strongly magnetic metals, the net moment's fall with pressure was within 12% of the measured one in two of them, but three times too small in YFe₂, and in 29 crystals whose d ln m/d ln V was 1 or more, another meta-GGA found no magnetic order in half, and typically differed by a factor of two in the rest."}, "notes": ["The remaining notes are on the crystal's structure and ground state.", "r²SCAN+U can choose the wrong magnetic order, or give one to a crystal that really has none."], "caution": "Some of these results are doubtful; see the notes after them.", "values": {"log_moment_slope_with_log_volume": 0.13, "hydrostatic_bulk_modulus_GPa": 28.8}, "structure": {"cell": {"a": 7.626, "b": 7.853, "c": 7.586, "beta": 120.69}, "sites": [["Ag", "4a", 0, 0, 0], ["Mn", "4b", 0, 0.5, 0], ["F", "4e", 0, 0.459, 0.25], ["F", "8f", 0.0275, 0.2717, 0.9748], ["F", "8f", 0.222, 0.023, 0.3539]], "relaxed_in": "r²SCAN+U (U = 1.7 eV on Mn)", "starting_structure": "a calculated one, made by putting other elements into a structure from the Materials Project or the Crystallography Open Database and relaxing it with the learned potential PET-OMat"}, "ground_state": {"method": "r²SCAN+U", "program": "dft", "energy_above_hull_meV_per_atom": 2, "magnetic_order": "ferrimagnetic"}, "notes_on_the_results": {"notes": ["With 2% less and more volume (steps of 0.02 in ln V), and the shape and atoms relaxed, in the same magnetic order, the pressure changes by +0.62 and −0.53 GPa, which is a bulk modulus of 28.8 GPa. Each 1% of volume changes a by 0.39%, b by 0.49% and c by 0.33%, and the angles too.", "The integral of the spin density's size, which is 0.59 μB per atom, changes by −0.29% when squeezed and by +0.25% when stretched, so d ln m/d ln V is 0.13. The net moment doesn't change.", "Its elastic constants didn't settle whether the structure is mechanically stable, and these results are for it with its symmetry kept.", "The remaining notes are on the crystal's structure and ground state.", "The crystal comes out as a metal with its U, which suits insulators: a U favours moments, and an order of charges or orbitals that would open a gap can be missed."]}, "run_times": {"this_property": ["r²SCAN+U relaxation in a fixed cell, 9 runs (14 atoms, 512 k-points, spin-polarised): from 49 s (3 steps) to 80 s (4 steps) on 16 vCPUs (AMD EPYC), summing to 9.7 min."]}}